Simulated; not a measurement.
{"formula": "ScZn3", "space_group": "Fm-3m", "property": "optical response and colour of a metal", "method": {"name": "r²SCAN", "program": "dft", "known_error": "In our tests on 21 metals, its reflectance near 633 nm missed the measured one by 4 percentage points in the median, but by 19 to 28 in copper, TiN and AuAl₂, and in an earlier test by 38 in VN."}, "notes": ["The spectrum is that of independent particles, without local fields or spin–orbit coupling. The free electrons' damping isn't calculated, but taken as 0.1 eV. The transitions between bands are smeared by 0.1 eV, and their lifetimes, which would smooth peaks and dips, are left out.", "A reflectance is a flat surface's at normal incidence, and the colour is that of its mirror reflection in daylight. They and ε are means over polarisations. The film is free-standing and has that mean ε, and the sunlight is AM1.5G. The sphere is far smaller than the wavelength, and a value for a range is a mean over photon energy. The dip is the lowest clear local minimum from 390 to 750 nm, and its place is only rough.", "The lowest plasmon is taken as the first energy at which ε₁ rises through zero with an ε₂ under 2, or under 5 if that zero is sharp. The strongest peak of energy loss can lie far higher. Over 8 eV ε₁ often grazes zero, so the plasmon can be many eV wide, and another zero could have counted. Its energy hasn't been tested against measurement."], "caution": "The crystal's structure or ground state is in some doubt; see the notes after the results.", "structure": {"cell": {"a": 6.303}, "sites": [["Sc", "4a", 0, 0, 0], ["Zn", "4b", 0.5, 0.5, 0.5], ["Zn", "8c", 0.25, 0.25, 0.25]], "relaxed_in": "r²SCAN", "starting_structure": "a calculated one from the Materials Project"}, "values": {"unscreened_plasma_energy_of_free_electrons_eV": 5.8, "lowest_plasmon_eV": 13.79, "interband_onset_eV": null, "reflectance_percent": {"450 nm": 47, "550 nm": 47, "633 nm": 54, "650 nm": 54}, "permittivity_at_633_nm": {"ε1": 2.2, "ε2": 23}, "dip_in_reflectance": {"wavelength_nm": 540, "reflectance_percent": 47}, "interband_ε2": {"0.5 eV": 4.2, "0.75 eV": 6.9, "1 eV": 8.5, "1.25 eV": 11, "1.5 eV": 17, "2 eV": 22, "3 eV": 18, "5 eV": 9.2}, "colour_CIELAB": {"L*": 76, "a*": 4, "b*": 2, "C*": 4}, "sunlight_absorbed_by_an_opaque_piece_percent": 45, "daylight_through_a_10_nm_film_percent": 25, "absorption_of_a_small_sphere_in_water_um2_per_um3": {"400 to 700 nm": 13, "700 to 1350 nm": 7.1}, "mean_interband_ε2_from_800_to_2500_nm": 9.6}, "ground_state": {"method": "r²SCAN", "program": "dft", "energy_above_hull_meV_per_atom": 46, "magnetic_order": "none"}, "notes_on_the_results": {"notes": ["The mean ε₁ first rises through zero at 1.17 eV, but with an ε₂ of 12 that is too damped to count as a plasmon. The lowest zero that is sharp, or has little loss, is the plasmon at 13.79 eV.", "Up to 8 eV, the mean ε₂ of the transitions between bands has local peaks of 23 at 1.8 eV and 20 at 3.2 eV. It is already over 1 at 0.3 eV, the lowest energy that is looked at, so no onset is given. A clear window, in which it stays under 1 just above the plasmon, is looked for only where the plasmon lies under 5 eV.", "Between 0.5 and 5 eV, a small sphere of it in water absorbs with its most prominent peak at 1.12 eV, where its cross-section for each volume is 9.9 μm² per μm³ and ε is −2.4 + 12i. By 5 eV that cross-section has risen further, to 57. The sphere's plasmon needs ε₁ near −3.5 and a small ε₂.", "The remaining notes are on the crystal's structure and ground state.", "The crystal lies 46 meV per atom above another structure of this formula, one built by analogy with a form of LuZn₃, in space group Pnma."]}, "run_times": {"this_property": ["r²SCAN single point with independent-particle optics (4 atoms, 1,024 k-points, 49 bands, k·p interpolation between the k-points): 23 s on 4 vCPUs (Intel Xeon)."]}}